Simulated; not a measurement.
{"formula": "Cs3SrPu2O9", "space_group": "Cm", "property": "magnetic ground state among collinear orders", "method": {"name": "r²SCAN", "program": "dft", "known_error": "On compounds of Ce, Yb and the actinides in our tests, it told rightly whether a magnet has a net moment or is an antiferromagnet in 29 of 41, and gave moments to 30 of 43 that have no magnetic order."}, "notes": ["The moments are spins alone, and a site's is that within a sphere whose radius is about 0.4 of its atom's shortest bond.", "A label such as Pu1 counts that element's sites, in the structure's order.", "The values with spin–orbit coupling rest on a further run, with no atom moved and the spins started along c. All the others leave it out. A small change in an actinide's spin doesn't show that the coupling matters little.", "A partly filled 5f shell has several states in r²SCAN, and a calculation can end in one that is up to 0.1 eV per atom above the lowest, with another gap and another ranking of the magnetic orders. An order of the 5f electrons can distort a crystal far more here than it really does: in our tests it strained a cubic one by 3.5%.", "The moments on plutonium are the spins alone, without the orbital moment, which opposes the spin and is usually as large or larger. The real moments on plutonium, and their order, may be quite different, or they may vanish.", "The fillings of the 5f orbitals in these states weren't compared, so some of the difference between them may not be a coupling of the spins.", "r²SCAN puts the filled 5f levels of plutonium too high and the empty ones too low, so the real gap may be much wider than r²SCAN's, as it was by 1.5 to 2 eV in our tests of three dioxides.", "With spin–orbit coupling a gap in r²SCAN is usually too narrow, so it needn't be nearer the real one than the gap without."], "caution": "Some of these results are doubtful; see the notes after them.", "values": {"magnetic_order": "antiferromagnetic", "kind_of_order_is_decided_in_this_method": true, "net_moment_μB_per_formula_unit": 0.0, "site_moments_μB": {"Pu1": [2.0, -2.0], "Pu2": [1.15, -1.15], "O1": [0.04, -0.04], "O5": [0.12, -0.12], "O4": [0.08, -0.08], "O2": [0.03, -0.03], "O3": [0.06, -0.06]}, "with_spin_orbit": {"sizes_of_spin_moments_μB": {"Pu": {"from": 1.05, "to": 1.8}}}, "without_it_on_the_same_k_points": {"sizes_of_spin_moments_μB": {"Pu": {"from": 1.15, "to": 2.0}}}, "list_of_orders_from_another_structure_or_filling": [{"order": "spins opposed in all of the Pu1–Pu2 pairs at 4.33 Å, all at 4.51 Å and all at 6.43 Å", "energy_meV_per_magnetic_atom": -21}, {"order": "the ground state's order (spins opposed in all of the Pu1–Pu2 pairs at 4.33 Å, all at 4.51 Å and none at 6.43 Å)", "energy_meV_per_magnetic_atom": -20}, {"order": "spins opposed in all of the Pu1–Pu2 pairs at 4.33 Å, none at 4.51 Å and none at 6.43 Å", "energy_meV_per_magnetic_atom": -20}, {"order": "spins opposed in none of the Pu1–Pu2 pairs at 4.33 Å, all at 4.51 Å and none at 6.43 Å", "energy_meV_per_magnetic_atom": 0.0}, {"order": "parallel spins", "energy_meV_per_magnetic_atom": 0}]}, "structure": {"cell": {"a": 11.022, "b": 6.275, "c": 7.756, "beta": 90.99}, "sites": [["Cs", "2a", 0, 0, 0], ["Cs", "2a", 0.3317, 0, 0.6828], ["Cs", "2a", 0.6651, 0, 0.3418], ["Sr", "2a", 0.662, 0, 0.8459], ["Pu", "2a", 0.338, 0, 0.183], ["Pu", "2a", 0.9974, 0, 0.4974], ["O", "2a", 0.1391, 0, 0.355], ["O", "2a", 0.4866, 0, 0.0322], ["O", "2a", 0.8577, 0, 0.6379], ["O", "4b", 0.0719, 0.2218, 0.6466], ["O", "4b", 0.2626, 0.2196, 0.0396], ["O", "4b", 0.4131, 0.2454, 0.3404]], "relaxed_in": "r²SCAN", "starting_structure": "a calculated one from the Alexandria database"}, "ground_state": {"method": "r²SCAN", "program": "dft", "energy_above_hull_meV_per_atom": 49}, "notes_on_the_results": {"notes": ["By their coarse meshes of k-points, the list's energies can be several meV off.", "The runs in the list of orders had another structure, spin state or filling of the orbitals than the ground state, so their energies don't measure the coupling of its spins.", "The crystal's relaxation began in space group P-3m1 with 15 atoms in the primitive cell, and didn't keep that symmetry.", "Spins are opposed in all of the Pu1–Pu2 pairs at 4.33 Å and in all at 4.51 Å. The spins form (001) layers 2.4 to 5.3 Å apart, two up and two down. The pairs that O bridges at over 140° are Pu–O–Pu at 4.33 Å (178°) and 4.51 Å (176°), all opposed.", "This is the lowest state found from 20 collinear starts. The list's distances and energies, per Pu, are from rougher runs with fewer k-points, on one structure close to the final one. With the two compared states relaxed and with the full k-points, this state lies 21 meV per Pu below parallel spins. The order that is lowest in the list ends 4.8 meV per Pu above this one. The list leaves out further states, from +1.2 up.", "The starting structure's symmetry leaves electrons in a partly filled degenerate level, so strains that split it were tried too, and led to this state.", "Parallel spins gain 145 meV per Pu on leaving the crystal's symmetry, under which the electrons share a degenerate level's orbitals equally. That comes from filling some of those orbitals rather than others, together with the distortion, and mostly from the filling if the atoms hardly move. The comparison of the orders allows for it.", "Spin–orbit coupling, which the search of orders leaves out, splits an f shell's levels by itself, so the real crystal may gain nothing by distorting."]}}